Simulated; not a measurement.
{"formula": "SrCd3O4", "space_group": "Cmmm", "property": "Bader charges", "method": {"name": "r²SCAN, with Bader's analysis of the density", "program": "our DFT code", "known_error": "In our tests on over 100 crystals, our DFT code's and VASP's mean charges of an element differed by 0.01 e in the median, and by about 0.3 e at most, in perchlorates, where our DFT code's match a calculation with all the electrons."}, "notes": ["A Bader charge is not an oxidation state: in a salt it's usually smaller, and in an alloy it also counts how the atoms share the space.", "Our own script averages the atoms' charges, and gives any maximum of the density on a bond between two like atoms of a non-metal or metalloid to those atoms.", "The remaining notes are on the crystal's structure and ground state.", "The gap of an oxide of Zn, Cd, In or tetravalent Sn in r²SCAN is often half the real one."], "structure": {"cell": {"a": 6.768, "b": 9.601, "c": 3.43}, "sites": [["Sr", "2a", 0, 0, 0], ["Cd", "2b", 0.5, 0, 0], ["Cd", "4f", 0.25, 0.25, 0.5], ["O", "4h", 0.2612, 0, 0.5], ["O", "4i", 0, 0.2567, 0]], "relaxed_in": "r²SCAN", "starting_structure": "a calculated one, made by putting other elements into a structure from the Materials Project or the Crystallography Open Database and relaxing it with the learned potential PET-OMat"}, "values": {"mean_charges_e": {"Sr": 1.54, "Cd": 1.22, "O": -1.3}, "mean_basin_volumes_Å3": {"Sr": 15.0, "Cd": 14.7, "O": 13.1}}, "ground_state": {"method": "r²SCAN", "program": "our DFT code", "energy_above_hull_meV_per_atom": 22, "magnetic_order": "none"}, "run_times": {"this_property": ["Our DFT code, r²SCAN single point with Bader charges (8 atoms, 336 k-points): 13 s on 4 vCPUs (Intel Xeon)."]}}